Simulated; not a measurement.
{"kind": "a ferroelectric domain wall's energy and its barrier to moving", "material": "AlN", "phase": "wurtzite (P6₃mc), whose non-polar parent has flat hexagonal layers. That phase is assumed, and needn't be the stable one, nor switch in practice", "condition": "a bulk crystal strained across its polar axis, by −4% in both directions, with c relaxed, as in a film", "wall": "180° wall on (10-10), the zigzag inversion boundary IDB*", "method": "Plane-wave PAW DFT at 0 K, with no applied field and no zero-point energy, in our DFT code, whose builds are named with the runs below. The main method is r²SCAN+rVV10, on whose forces the structures were relaxed. The periodic cell has 36 sites and two walls, and is 23 Å long. Its first two vectors are the single domain's, and its third was free, under that domain's own stress, so that the energies are enthalpies. The two domains were joined at a plane and relaxed, from 3 starts. The learned potential PET-MAD then relaxed 15 shaken or shifted copies of one wall, and found no other low form that passed our tests. The step is a climbing elastic band of 7 images, on which one wall moves by 2.58 Å to its next like place, everywhere at once. PET-MAD relaxed 4 starting paths, and DFT 1 of them, with steps that the potential proposed. All that was done again in r²SCAN and PBEsol, each from its own relaxed crystal. The values in LDA and HSE06 are single points on the main method's structures, stretched to each one's own lattice, which tend to agree better than separate relaxations would. Our DFT code's energies are on a 4×6×1 k-mesh through Γ, where the relaxations had it shifted, at a cutoff of 540 eV (510 in HSE06). Its search for lower electronic states was on for each of those points, which were closed shells, without spin. A real wall moves far more easily, by small nuclei and with the help of heat.", "numerical_checks": "In a few early wurtzites and PbTiO₃, VASP's wall energies and barriers on the same structures lay within 3% of these. In 19 walls a search three times as wide changed no energy by over 0.1%, and lowered no barrier by over 3.4 mJ/m² (7%). In short cells of 17 wurtzites and PbTiO₃ the RPA's wall energies lay 3 to 14% over r²SCAN's, and its barriers within 9%. In AgI, CuI and CuBr its energies were 25 to 290% higher, and its barriers up to 41%. In nine fluorites its energies lay within 3%, but for the Pbca wall's, which were about 10 mJ/m² (35 to 71%) lower, and its barriers were up to 54% higher. In longer cells GaN's values moved by under 1%, and the energy and barrier of PbTiO₃'s 90° wall by 1.5 and 11%.", "series": ["The 180° wall on (10-10), the zigzag inversion boundary IDB*, in bulk AlN that is strained across its polar axis, changing the biaxial strain"], "lab_check": "No measured barrier or binding energy was found, nor any directly measured wall energy, so those are unchecked. The main method met five of six marks on walls' structure and gap, which were set beforehand. At GaN's (10-10) wall one domain's Ga layers lie 7.5 pm along c from the other's N layers, against a measured 8 ± 1 (7% less), and the wall expands by 4.7 pm, against 0 ± 4, which is the miss (1.7% of the planes' spacing; Labat et al., doi:10.1021/acsnano.5b03857). That plane is lower than (11-20), as is seen. The gap there is unchanged within 0.4%, where luminescence suggests a fall of 0.55% (arXiv:1607.04036). That met its mark only barely, so small changes of a gap shouldn't be trusted. In GaN with 31% Sc, the steps between facing columns are 2% larger for the metals, and 15% smaller for N, than those imaged in a film that its authors modelled at that share (arXiv:2312.08645).", "wall_energy_mJ_per_m2": {"r²SCAN+rVV10": 303.0, "r²SCAN": 287.1, "PBEsol": 300.5, "LDA": 317.0, "HSE06": 291.8}, "barrier_to_one_step_mJ_per_m2": {"r²SCAN+rVV10": 820.8, "r²SCAN": 813.8, "PBEsol": 767.7, "LDA": 810.0, "HSE06": 811.7}, "agreement": "The methods agree on the sign of the wall's energy, and span 9% of the largest value. The methods agree on the sign of the barrier, and span 6% of the largest value.", "frame": "The wall lies in the xy plane, with the domain A above it and B below, and a step moves it upwards, so that B grows. From the non-polar parent, A's cations are shifted against its anions towards +x, and B's towards −x, and at a 90° wall both towards +z as well. A row is a line of atoms along x.", "in_r²SCAN+rVV10": {"single_domain": {"lattice_Å": {"a": 2.98, "c": 5.075}, "tensile_stress_GPa": {"a": -22.9, "c": 0.0}, "change_of_polarisation_as_the_wall_passes_by_Berry_phases_µC_per_cm2": 310.0}, "expansion_across_the_wall_pm": 2, "offset_of_A's_cation_lattice_from_B's_along_x_and_y_pm": [74, 0], "rows_across_the_wall": {"columns": "element, height above the wall (Å), shift along x (Å) from the middle of its three anions in the basal plane and the two along c", "rows": ["Al -4.3 -0.654", "Al -3.4 -0.662", "Al -1.7 -0.664", "Al -0.9 -0.539", "Al 0.9 0.539", "Al 1.7 0.663", "Al 3.4 0.662", "Al 4.3 0.654", "Al 6.0 0.656"]}, "bonds_and_charges": {"about": "An ion's neighbours are the counter-ions within 1.27 times the mean of its three shortest bonds.", "in_a_domain": {"Al": {"ions_by_number_of_neighbours": {"4": 2}, "shortest_mean_longest_bond_Å": [1.841, 1.851, 1.882], "least_and_most_Bader_charge": [2.5, 2.5]}, "N": {"least_and_most_Bader_charge": [-2.5, -2.5]}}, "within_2.9_Å_of_the_wall": {"Al": {"ions_by_number_of_neighbours": {"4": 4}, "shortest_mean_longest_bond_Å": [1.818, 1.84, 1.895], "least_and_most_Bader_charge": [2.51, 2.51]}, "N": {"least_and_most_Bader_charge": [-2.52, -2.5]}}, "the_same_at_the_top_of_the_step": {"Al": {"ions_by_number_of_neighbours": {"3": 1, "4": 4}, "shortest_mean_longest_bond_Å": [1.782, 1.832, 1.937], "least_and_most_Bader_charge": [2.5, 2.51]}, "N": {"least_and_most_Bader_charge": [-2.52, -2.48]}}}, "step": {"wall's_area_in_the_cell_Å2": 15.1, "images'_energies_meV": [0, 72, 494, 775, 662, 670, 775, 371, 0], "share_of_the_step's_dipole_by_formal_charges": [0.0, 0.04, 0.16, 0.32, 0.46, 0.55, 0.68, 0.87, 1.0], "furthest_move": "Al, by 0.73 Å", "order": "The cell's 2 moving rows go one after another.", "field_that_would_tilt_every_image_below_the_start_to_first_order_MV_per_cm": 40.0}}, "in_r²SCAN": {"lattice_Å": {"a": 2.983, "c": 5.08}, "tensile_stress_GPa": {"a": -22.9, "c": 0.0}, "change_of_polarisation_as_the_wall_passes_by_Berry_phases_µC_per_cm2": 309.0}, "in_PBEsol": {"lattice_Å": {"a": 2.988, "c": 5.093}, "tensile_stress_GPa": {"a": -21.1, "c": 0.0}, "change_of_polarisation_as_the_wall_passes_by_Berry_phases_µC_per_cm2": 308.6}, "band_edges": {"about": "On the k-mesh, with the potentials lined up in the middles of the domains.", "r²SCAN+rVV10": {"gap_of_a_single_domain_eV": 5.342, "gap_of_the_cell_with_walls_eV": 5.33, "shifts_of_its_valence_and_conduction_edges_eV": [-0.02, -0.03]}, "HSE06": {"gap_of_a_single_domain_eV": 6.104, "gap_of_the_cell_with_walls_eV": 6.104, "shifts_of_its_valence_and_conduction_edges_eV": [-0.02, -0.02]}}, "structure_in_r²SCAN+rVV10": {"about": "The atoms within 5.5 Å of the plane where the domains were joined, in Å.", "cell": [[5.075, 0.0, 0.0], [0.0, 2.98, 0.0], [0.0, 1.49, 23.258]], "atoms": ["Al -0.460 1.490 -4.304", "N 2.731 1.490 -4.303", "Al 2.072 0.000 -3.450", "N 0.194 0.000 -3.448", "Al -0.467 0.000 -1.720", "N 2.744 0.000 -1.726", "Al 2.083 1.490 -0.907", "N 0.188 1.490 -0.908", "Al 0.276 1.490 0.916", "N 2.170 1.490 0.917", "Al 2.825 2.980 1.728", "N -0.386 2.980 1.735", "Al 0.286 2.980 3.459", "N 2.164 2.980 3.456", "Al 2.818 1.490 4.313", "N -0.374 1.490 4.312"]}, "run_times": ["r²SCAN+rVV10 relaxation of the unit cell in our DFT code, with starts or steps proposed by the learned potential PET-MAD, and its Berry phases, 2 runs (4 atoms): 26 to 31 s each on 8 vCPUs (AMD EPYC).", "r²SCAN+rVV10 relaxations and elastic bands of a clean wall in our DFT code, with starts or steps proposed by the learned potential PET-MAD (36 atoms): 233 s on 8 vCPUs (AMD EPYC).", "r²SCAN+rVV10 single points in our DFT code, with a search for lower electronic states (36 atoms): 30 s on 8 vCPUs (AMD EPYC).", "LDA relaxation of the unit cell in our DFT code, with starts or steps proposed by the learned potential PET-MAD, and its Berry phases, 2 runs (4 atoms): 17 to 21 s each on 8 vCPUs (AMD EPYC).", "LDA single points in our DFT code, with a search for lower electronic states (36 atoms): 14 s on 8 vCPUs (AMD EPYC).", "HSE06 relaxation of the unit cell in our DFT code, with starts or steps proposed by the learned potential PET-MAD, 2 runs (4 atoms): 19 to 24 s each on 8 vCPUs (AMD EPYC).", "HSE06 single points in our DFT code, with a search for lower electronic states (36 atoms): 19 s on one H200.", "r²SCAN relaxation of the unit cell in our DFT code, with starts or steps proposed by the learned potential PET-MAD, and its Berry phases, 2 runs (4 atoms): 22 to 45 s each on 8 vCPUs (AMD EPYC).", "r²SCAN relaxations and elastic bands of a clean wall in our DFT code, with starts or steps proposed by the learned potential PET-MAD (36 atoms): 278 s on 8 vCPUs (AMD EPYC).", "r²SCAN single points in our DFT code, with a search for lower electronic states (36 atoms): 22 s on 8 vCPUs (AMD EPYC).", "PBEsol relaxation of the unit cell in our DFT code, with starts or steps proposed by the learned potential PET-MAD, and its Berry phases, 2 runs (4 atoms): 20 to 46 s each on 8 vCPUs (AMD EPYC).", "PBEsol relaxations and elastic bands of a clean wall in our DFT code, with starts or steps proposed by the learned potential PET-MAD (36 atoms): 287 s on 8 vCPUs (AMD EPYC).", "PBEsol single points in our DFT code, with a search for lower electronic states (36 atoms): 14 s on 8 vCPUs (AMD EPYC)."]}